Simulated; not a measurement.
{"material": "amorphous Zn₆₄Al₃₁In₅ oxide", "nominal_atomic_percent": {"Al": 14.22, "In": 2.29, "O": 54.13, "Zn": 29.36}, "how_its_cells_were_made": "The learned potential PET-MAD-S 1.6 cooled 6 melts of about 97 atoms (starting temperature 2900 to 3500 K) at 64 to 77 K/ps, with its pressure corrected to DFT's, to 45% of their starting temperature, and then to 300 K in a few ps. VASP, in r²SCAN+rVV10 without spin, then relaxed each glass's atoms and volume at 0 K. Springs kept the hot anions from pairing. So fast a quench leaves more disorder than a real glass has, and the composition may really crystallise or unmix.", "cell": "Number 2 of 6. One cell's values scatter about the glass's.", "atoms_in_the_cell": {"Al": 14, "In": 2, "O": 53, "Zn": 29}, "structure": {"method": "A learned potential's quench, last relaxed in r²SCAN+rVV10 by our DFT code.", "cubic_cell_side_angstrom": 10.605, "positions_angstrom": {"Al": [[5.39, 2.64, 2.42], [9.53, 5.16, 5.12], [10.36, 2.18, 4.27], [1.34, 4.23, 10.43], [3.03, 6.57, 9.55], [0.93, 5.57, 7.52], [2.65, 1.45, 1.1], [2.08, 1.44, 5.7], [5.54, 5.19, 8.99], [0.99, 10.17, 3.15], [6.76, 5.7, 6.16], [1.35, 8.49, 7.92], [9.71, 9.0, 1.37], [4.2, 9.61, 6.53]], "In": [[6.67, 8.67, 4.9], [7.8, 2.78, 8.97]], "O": [[1.42, 6.85, 8.71], [2.82, 5.19, 0.03], [0.23, 5.13, 0.92], [7.0, 10.08, 3.36], [1.85, 5.93, 6.04], [9.79, 2.1, 2.34], [3.67, 2.5, 2.04], [0.55, 8.0, 1.0], [3.34, 0.14, 5.42], [4.36, 9.91, 2.8], [9.9, 9.76, 2.92], [6.45, 1.74, 1.41], [3.36, 8.09, 10.35], [10.49, 3.97, 4.2], [7.48, 7.31, 6.22], [0.17, 2.02, 6.12], [7.81, 4.71, 5.12], [8.72, 1.57, 4.63], [9.9, 5.36, 6.86], [6.32, 9.19, 0.31], [1.01, 4.25, 8.69], [9.9, 6.6, 4.17], [8.52, 4.38, 10.03], [8.56, 10.09, 7.56], [1.6, 8.58, 3.7], [6.58, 7.34, 3.25], [3.69, 0.71, 10.46], [2.48, 5.6, 3.04], [5.9, 10.3, 5.94], [9.81, 1.82, 9.21], [2.7, 3.05, 5.17], [0.09, 8.35, 6.74], [2.25, 1.57, 7.48], [6.8, 1.01, 9.42], [4.68, 10.16, 8.18], [1.47, 2.56, 0.35], [6.81, 5.11, 7.77], [1.11, 9.79, 9.1], [4.61, 8.14, 5.41], [1.12, 1.0, 4.12], [5.22, 5.35, 5.35], [5.64, 2.4, 4.19], [8.87, 7.28, 9.1], [8.01, 4.98, 2.33], [5.72, 3.59, 9.7], [9.27, 10.36, 0.33], [4.12, 5.98, 8.27], [6.04, 6.21, 10.32], [2.88, 8.55, 7.15], [5.42, 4.39, 2.14], [8.62, 7.67, 1.18], [7.52, 2.14, 7.02], [1.62, 0.07, 1.56]], "Zn": [[3.43, 8.86, 4.04], [9.94, 6.57, 10.6], [6.25, 5.45, 3.47], [5.12, 0.46, 4.21], [8.46, 0.6, 2.99], [1.91, 9.22, 0.27], [7.31, 2.76, 5.21], [4.72, 9.36, 9.92], [4.42, 3.64, 5.16], [9.63, 4.03, 2.08], [6.95, 4.76, 0.7], [7.34, 0.24, 0.5], [3.68, 6.71, 6.43], [5.23, 1.86, 10.28], [0.63, 2.46, 8.01], [1.79, 4.6, 4.52], [3.53, 4.63, 1.76], [8.65, 5.46, 8.41], [0.68, 7.62, 5.11], [9.81, 10.44, 9.01], [2.93, 0.42, 8.7], [5.87, 8.92, 2.16], [9.14, 0.99, 6.5], [6.62, 0.32, 7.62], [8.86, 8.17, 7.31], [1.27, 6.75, 2.25], [7.3, 7.63, 10.29], [8.48, 6.82, 2.89], [10.32, 1.6, 0.53]]}}, "density": {"method": "The volume that VASP's r²SCAN+rVV10 gave after the learned potential's quench.", "known_error": "It was 4% from the measured density (root mean square) in 45 oxide glasses and dense films.", "g_per_cm3": 4.67}, "thermal_conductivity": {"method": "Calculated by the harmonic theory of Allen and Feldman, in r²SCAN+rVV10 without spin, by our plane-wave PAW DFT code. That relaxed the cell's atoms again at its volume, to 0.003 eV/Å, and found its force constants by perturbation theory, at 500 eV and Γ. They were interpolated to 4×4×4 wavevectors, with the long-ranged forces of the Born charges. A mode's diffusivity sums its couplings to the others by the heat flux, and we gave that sum's delta function a Gaussian's standard deviation of 1.2 meV, which is four spacings of the lower half of the modes. The modes have Bose–Einstein statistics, and the structure is frozen at every temperature. Anharmonicity, the long free paths of sound waves, any electrons' heat and a film's interfaces are left out.", "known_error": "It usually reads low, and it failed its check on films. For about 55 bulk oxide glasses at room temperature, it gave a median 0.8 of the measured value, and 0.65 to 1.1 for eight in ten. About a quarter of those were measured as diffusivities, which we multiplied by our own heat capacities. For 19 oxide and nitride films the median was 0.8 too, but that range was 0.5 to 1.6, and it predicted the changes between one laboratory's films no better than assuming none. In–Zn and In–Ga–Zn oxides read 0.45 to 0.75, and no oxide of Hf or Zr could be checked. Other temperatures are nearly unchecked, and the cold values can be much lower still, as Si₃N₄'s was at 100 K.", "at_300_k_w_per_m_k": 0.738, "along_x_y_and_z_at_300_k_w_per_m_k": [0.707, 0.744, 0.765], "by_temperature_w_per_m_k": {"100 K": 0.404, "150 K": 0.536, "200 K": 0.627, "250 K": 0.692, "300 K": 0.738, "400 K": 0.796, "500 K": 0.829, "600 K": 0.849}}, "dielectric_response": {"method": "Perturbation theory in r²SCAN+rVV10 by our DFT code, on a shifted 2×2×2 mesh, with the ions' part from the harmonic modes at Γ. One soft mode can dominate that part in a cell.", "known_error": "These weren't themselves checked against measurements. In 356 oxide cells both constants were a median 2% above those of a method in VASP, whose static constant erred by about 25% against measured oxides. That one was 1.6 to 1.8 times too high for five of nine films with much La or Zr, and only 0.4 to 0.6 of the four highest measured constants, those of Nb₂O₅, SrTa₂O₆, LaLuO₃ and a bismuth borate.", "electronic_dielectric_constant": 3.52, "static_dielectric_constant": 12.6, "mean_born_charges_e": {"Al": 2.7, "In": 2.93, "O": -1.94, "Zn": 2.05}}, "run_times": ["r²SCAN+rVV10 relaxation, perturbation theory with a field and Allen–Feldman sums in our DFT code (98 atoms): 483 s on 16 vCPUs (AMD EPYC)."]}